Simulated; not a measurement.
{"formula": "Cs2Au2SeS", "space_group": "Amm2", "property": "refractive index and optical absorption", "method": {"name": "r²SCAN+rVV10 by independent particles, moved to HSE06's gap, without excitons, local fields, phonons or spin–orbit coupling", "program": "dft", "known_error": "In our tests on 54 crystals with direct gaps over 1.2 eV, it missed the refractive index measured below the gap by 3% on average, while Abbe numbers were about a quarter too high, and absorption near the edge was often only half the measured."}, "notes": ["If p, d or f levels of Au form a band edge, spin–orbit coupling mixes them, which can shrink the spread between polarisations.", "The onsets share the error of HSE06's gap. In our tests on 150 semiconductors to which it gave 1 to 4 eV, HSE06 missed the measured gap by 0.3 eV on average, and was up to about 1 eV too narrow in ionic ones.", "Coordinates of k are in the reciprocal axes of the conventional cell.", "The remaining notes are on the crystal's structure and ground state.", "The gap in r²SCAN+rVV10 is typically 20 to 30% too narrow, by our tests.", "With spin–orbit coupling a gap in r²SCAN+rVV10 is usually too narrow, so it needn't be nearer the real one than the gap without."], "caution": "Some of these results are doubtful; see the notes after them.", "values": {"refractive_index_at_long_wavelengths": 2.17, "electronic_permittivity": 4.69, "refractive_index_at_589_nm": 2.28, "refractive_index_at_589_nm_by_polarisation": {"along a": 2.46, "along b": 2.03, "along c": 2.33}, "birefringence_at_long_wavelengths": 0.357, "birefringence_at_589_nm": 0.435, "abbe_number": 13, "onset_of_direct_absorption_at_1_per_μm_eV": 2.99, "onset_above_band_gap_eV": 0.33, "onset_of_direct_absorption_at_10_per_μm_eV": 3.8, "direct_absorption_at_589_nm_per_μm": 0, "efficiency_of_an_ideal_solar_cell_0.5_μm_thick_by_direct_absorption_percent": 4.0}, "structure": {"cell": {"a": 6.732, "b": 7.015, "c": 8.53}, "sites": [["Cs", "2a", 0, 0, 0], ["Cs", "2b", 0.5, 0, 0.2503], ["Au", "4c", 0.257, 0, 0.6315], ["Se", "2a", 0, 0, 0.4307], ["S", "2b", 0.5, 0, 0.8241]], "relaxed_in": "r²SCAN+rVV10", "starting_structure": "a calculated one from the Open Quantum Materials Database"}, "ground_state": {"method": "r²SCAN+rVV10", "program": "dft", "energy_above_hull_meV_per_atom": 1, "magnetic_order": "none"}, "notes_on_the_results": {"notes": ["Every transition is moved up by 0.63 eV, which makes the least direct gap 2.93 eV, as in HSE06. The band gap in HSE06 is 2.66 eV, and without phonons nothing is absorbed between the two.", "The transition across r²SCAN+rVV10's least direct gap, at the zone-boundary point k = (0, 0, 1), is allowed: its Kane energy 2|p|²/m is 1.29 eV, as a mean over polarisations (3.9 along a, 0.00 along b and 0.00 along c).", "Some polarisation reaches 1 per μm at 2.94 eV, and at 3.36 eV all of them do, a spread of 0.42 eV. By axis, it is first reached at 2.94 eV along a, 3.02 eV along b and 3.22 eV along c.", "Up to 10 eV, the mean ε₂, smoothed by 0.1 eV, has peaks of 8.4 at 5.1 eV and 6.2 at 6.3 eV.", "Sunlight (AM1.5G) offers 4.4 mA/cm² above the band gap of 2.66 eV, of which a film 500 nm thick on a mirror, with no reflection at its front, absorbs 1.9 by direct transitions. With only the radiative loss of a perfect absorber with that gap, a film's efficiency would be 4.0%.", "Spin–orbit coupling, which is left out, narrows the least direct gap by 0.13 eV, and may move the onsets by as much."]}, "run_times": {"this_property": ["HSE06 single point with band energies (6 atoms, 48 k-points, bands at 3 k-points): 17 s on 16 vCPUs (AMD EPYC).", "r²SCAN+rVV10 single point with independent-particle optics (6 atoms, 96 k-points, 48-point k-mesh for the optics, 75 bands, k·p interpolation between the k-points): 44 s on 4 vCPUs (Intel Xeon).", "r²SCAN+rVV10 single point with independent-particle optics (6 atoms, 96 k-points, 1 k-point for the optics, 13 empty bands): 31 s on 4 vCPUs (Intel Xeon).", "Together these used 9.5 vCPU-minutes."]}}